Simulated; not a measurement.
{"formula": "Ag4P2S7", "space_group": "C2/c", "property": "point defect", "of": {"defect": "Li on Ag's site", "site": ["Ag", "8f", 0.2421, 0.2084, 0.662]}, "method": {"name": "r²SCAN supercell at one k-point, searched from several starting structures in PBEsol, corrected for its size, and set against HSE06's band edges", "program": "VASP 6.6.1, with our DFT code for the band edges and the permittivity, and pydefect 0.10.1 for the correction"}, "notes": ["The remaining notes are on the crystal's structure and ground state.", "r²SCAN puts Cu's and Ag's filled d levels too high, so such a compound's gap is typically 0.6 to 1.1 eV too narrow, and can close."], "caution": "Some of these results are doubtful; see the notes after them.", "structure": {"cell": {"a": 10.881, "b": 6.547, "c": 16.333, "beta": 106.73}, "sites": [["Ag", "8f", 0.0394, 0.2153, 0.0538], ["Ag", "8f", 0.2421, 0.2084, 0.662], ["P", "8f", 0.1088, 0.1779, 0.8567], ["S", "4e", 0, -0.0024, 0.25], ["S", "8f", 0.0047, 0.3654, 0.5993], ["S", "8f", 0.1731, 0.064, 0.4359], ["S", "8f", 0.2439, 0.1786, 0.1766]], "relaxed_in": "r²SCAN", "starting_structure": "a measured one from the Crystallography Open Database"}, "values": {"host_band_gap_eV": 2.9, "stable_charges": [0, -2], "transition_levels": [{"charges": "0/-2", "above_valence_band_eV": 2.19, "below_conduction_band_eV": 0.71}], "formation_energy_with_fermi_level_at_valence_band_top_eV": {"0": 0.07, "-1": 2.56, "-2": 4.45}, "formation_energy_with_fermi_level_in_mid_gap_eV": 0.07, "growth_for_these_energies": {"favours_the_defect": "most", "chemical_potentials_from_elements_at_0_K_eV": {"Li": -2.67, "Ag": -0.44}, "in_equilibrium_with": ["elemental S", "solid Li₄P₂S₆"]}, "capture_of_a_carrier": {"charge_before": -2, "captures": "hole", "zero_phonon_line_eV": 1.89, "relaxation_energy_eV": 0.59, "mean_phonon_energy_meV": 23, "huang_rhys_factor": null, "classical_barrier_to_nonradiative_capture_eV": 0.71, "emission_peak_if_radiative_eV": 1.29, "emission_width_at_300_K_eV": 0.43}}, "ground_state": {"method": "r²SCAN", "program": "our DFT code", "energy_above_hull_meV_per_atom": 0, "magnetic_order": "none"}, "notes_on_the_results": {"notes": ["Charges from +2 to −2 were calculated, in a supercell of 78 atoms whose images lie 10.9 Å apart. There, at one mean-value k-point, away from Γ, VASP relaxed 18 defect structures with PBEsol, and then, with r²SCAN, the best at each charge that the defect held. A relaxation stops, often at its first step in the second functional, once it is predicted to gain under 4 meV more in the first or 8 meV in the second, and that gain is counted. One that runs out of steps may have up to 50 meV left. The size correction (after Kumagai and Oba) uses a static permittivity of 8.6 to 11.7 by axis. Of two sites it is on the one that is lowest at a charge of 0, by 0.05 eV in PBEsol. Its other charges were started only there, and on another site its levels may differ.", "Aligned by the mean electrostatic potential, HSE06's valence-band top lies 0.48 eV below r²SCAN's, and its conduction-band bottom 0.23 eV above r²SCAN's, whose gap is 2.19 eV with the supercell's settings. Unless it is said below, a deep level stays put while those edges move, so its depth changes by that edge's shift.", "The level (0/−2) takes more than one electron at once (negative U), and there the charge −1 lies 0.30 eV higher.", "At a charge of 0, it has 4 S at 2.55 to 2.64 Å, where Ag had 4 S at 2.54 to 2.70 Å. At a charge of −2, it has 4 S at 2.47 to 2.63 Å, where Ag had 4 S at 2.54 to 2.70 Å, and lies 0.5 Å off the site, and 2 S atoms have moved 0.9 to 1.1 Å off their sites.", "At a charge of −2 the defect can capture a hole from the valence-band top, which frees 1.89 eV. The atoms then move, by 10.5 amu^½ Å in mass-weighted distance, and give 0.59 eV to phonons, so the emission peaks at 1.29 eV. Of that relaxation, 0.08 eV is the correction for the cell's size, mostly for the ions' polarisation beyond it. The motion and its forces are only those within the cell. By the forces that set off that motion, the phonons' mean energy is 23 meV, and so the Huang–Rhys factor is 26. That makes the band 0.27 eV wide at half its height in the cold, and 0.43 eV at 300 K. The two states' parabolas cross 0.71 eV up, which is the classical barrier to capture without light. Any error in HSE06's gap passes into these energies. This capture is at the level (−1/−2), 1.89 eV above the valence-band top and 1.01 eV below the conduction-band bottom. That isn't among the levels above, since the state at a charge of −1 misses being stable by 0.30 eV where it comes nearest. In that state, with one unpaired electron and 52% of the atoms' spin on one P and one S, it has 4 S at 2.52 to 2.59 Å, where Ag had 4 S at 2.54 to 2.70 Å, and lies 0.3 Å off the site, and one Ag atom has moved 0.8 Å off its site. Stiff modes rule the phonons' mean energy, and far softer ones the atoms' motion, so that Huang–Rhys factor can't be trusted. In our tests in GaN, this method's emission peaks were 0.15 to 0.9 eV too low.", "At a charge of −2 at least one starting structure didn't settle, or rearranged the whole cell, and is left out.", "With the Fermi level less than 0.68 eV below the conduction-band bottom its energy is below zero, so it would form until it had pushed the Fermi level back.", "By this method, but for the move of the conduction-band bottom to HSE06's, the last electron at a charge of −2 is bound hardly more deeply, if at all, than one that traps itself in the perfect crystal, which gains 0.54 eV with its self-interaction avoided. So it may belong or pass to the host, and that charge may not be stable. An electron that might trap itself beside it wasn't sought. This Li has its usual valence at a charge of 0, so at −2 the last electrons may be trapped on the host's atoms beside it. Only the nearest neighbours are listed, so longer bonds may be left out. HSE06 often makes so wide a gap too narrow, by a few tenths of an eV or, in the widest, by over 2 eV, so levels may lie further from one edge or both than is given, and one just inside the true gap may be missed. The edges' error also passes into the formation energies of charged states, and of those with a shallow or localised carrier."], "on_the_method": {"known_error": "This sort of defect wasn't checked systematically, but donors' levels deeper than 0.1 eV were 0.4 eV from measured ones on average, and anion vacancies' 0.6 eV; formation energies were 0.5 eV off for Schottky and Frenkel pairs, nearly all in halides, and a like calculation of neutral oxygen vacancies was 0.8 eV off."}}, "run_times": {"this_property": ["Our DFT code, r²SCAN single point (26 atoms, 15 k-points): 15 s on 4 vCPUs (AMD EPYC).", "Our DFT code, HSE06 single point with band energies (26 atoms, 15 k-points, bands at 2 k-points): 4.5 min on 16 vCPUs (AMD EPYC).", "Our DFT code, r²SCAN single point with band energies (26 atoms, 36 k-points, bands at 4 k-points): 11 s on 16 vCPUs (AMD EPYC).", "Our DFT code, r²SCAN DFPT Γ-point phonons, permittivity and Born charges with their ground state (26 atoms, 32 k-points, further k-points of its own for the field's response): 2.5 min on 16 vCPUs (AMD EPYC).", "pydefect, finite-size charge corrections, 17 runs: 2 to 3 s each on 4 vCPUs, summing to 40 s.", "Its runs, timed or not, include those on the perfect crystal, and any on an element, but not those behind its hull of competing phases."]}}